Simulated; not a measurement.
{"formula": "Mg4Te3S", "space_group": "Pmn2_1", "property": "point defect", "of": {"defect": "F on S's site"}, "method": {"name": "DD-RSH-CAM supercell at one k-point, with the atoms held where r²SCAN+rVV10 left them after a search in PBEsol, and corrected for its size", "program": "VASP 6.6.1, with our DFT code for the band gap and the permittivities, and pydefect 0.10.1 for the correction", "known_error": "Seventeen donors' levels were 0.19 eV from measured ones on average, but the six deeper than 0.1 eV were 0.4 off and the worst 1.7."}, "notes": ["Charges from +1 to −1 were calculated, in a supercell of 48 atoms whose images lie 10.5 Å apart. There, at one mean-value k-point, away from Γ, VASP relaxed twelve defect structures with PBEsol, and then, with r²SCAN+rVV10, the best at each charge that the defect held. A relaxation stops, often at its first step in the second functional, once it is predicted to gain under 4 meV more in the first or 8 meV in the second, and that gain is counted. One that runs out of steps may have up to 50 meV left. The size correction (after Kumagai and Oba) uses a static permittivity of 7.1 to 7.6 by axis.", "Only the nearest neighbours are listed, so longer bonds may be left out.", "The remaining notes are on the crystal's structure and ground state.", "The gap in r²SCAN+rVV10 is typically 20 to 30% too narrow, by our tests.", "With spin–orbit coupling a gap in r²SCAN+rVV10 is usually too narrow, so it needn't be nearer the real one than the gap without."], "caution": "Some of these results are doubtful; see the notes after them.", "values": {"host_band_gap_eV": 4.03, "stable_charges": [1, 0, -1], "transition_levels": [{"charges": "+1/0", "above_valence_band_eV": 2.7, "below_conduction_band_eV": 1.33}, {"charges": "0/-1", "above_valence_band_eV": 2.79, "below_conduction_band_eV": 1.24}]}, "structure": {"cell": {"a": 8.837, "b": 7.648, "c": 7.172}, "sites": [["Mg", "2a", 0, 0.1335, 0], ["Mg", "2a", 0, 0.8259, 0.4546], ["Mg", "4b", 0.2308, 0.6783, 0.0009], ["Te", "2a", 0, 0.1581, 0.6114], ["Te", "4b", 0.2481, 0.3301, 0.1127], ["S", "2a", 0, 0.8285, 0.1112]], "relaxed_in": "r²SCAN+rVV10", "starting_structure": "a calculated one from the Alexandria database"}, "ground_state": {"method": "r²SCAN+rVV10", "program": "our DFT code", "energy_above_hull_meV_per_atom": 28, "magnetic_order": "none"}, "notes_on_the_results": {"notes": ["VASP then ran DD-RSH-CAM on three of the defect's structures and on the perfect cell, with the atoms held. Those are the states that were stable in r²SCAN or might become so, and the hybrid hasn't tested any other charge. The valence-band top is the perfect cell's highest level, moved by r²SCAN's step from its k-point to the true top, and the gap of 4.0 eV is DD-RSH-CAM's by our DFT code. These values leave out spin–orbit coupling, which narrows the ground state's gap by 0.18 eV. DD-RSH-CAM's share of exact exchange falls from 100% at short range to 21% at long range, which is the inverse of the crystal's electronic permittivity, and is half way between at 0.4 Å.", "As the Fermi level rises through the gap, the defect's charge goes from +1 to 0, then −1. (+1/0) lies 2.70 eV above the valence-band top and 1.33 eV below the conduction-band bottom. (0/−1) lies 2.79 eV above the valence-band top and 1.24 eV below the conduction-band bottom.", "Counting from the valence-band top, the study from r²SCAN+rVV10's energies, in HSE06's gap of 3.3 eV, has (+1/0) at 2.23 eV; (0/−1) at 2.45 eV. That puts (+1/0) 1.11 eV and (0/−1) 0.89 eV below HSE06's conduction-band bottom.", "At a charge of +1, it has 3 Mg at 2.09 to 2.13 Å, where S had 4 Mg at 2.47 Å (of which 1 Mg is now 4.82 Å away), and lies 0.6 Å off the site, and one Mg atom has moved 1.7 Å away from the defect's site. At a charge of 0, with one unpaired electron and 31% of the atoms' spin on one Mg and one F, it has 3 Mg at 2.01 to 2.12 Å, where S had 4 Mg at 2.47 Å (of which 1 Mg is now 3.44 Å away), and lies 0.9 Å off the site. At a charge of −1, it has 3 Mg at 1.95 to 2.11 Å, where S had 4 Mg at 2.47 Å (of which 1 Mg is now 3.47 Å away), and lies 1.3 Å off the site.", "The charge 0 is stable by only 0.04 eV, which is within this method's error, so it may not be stable at all.", "The remaining notes are on the crystal's structure and ground state.", "Learned potentials relaxed some other structures of this formula and put them higher, and DFT didn't calculate them, so one may still be lower."]}, "run_times": {"this_property": ["Our DFT code, r²SCAN DFPT permittivity and Born charges with their ground state (16 atoms, 24 k-points, further k-points of its own for the field's response): 40 s on 16 vCPUs (AMD EPYC).", "Our DFT code, RPA@r²SCAN dielectric matrix at one q-point with its ground state (16 atoms, 2 k-points, 2,022 empty bands, 150 eV screening cutoff): 2.1 min on 16 vCPUs (AMD EPYC).", "Our DFT code, DD-RSH-CAM single point (16 atoms, 3×3×3 k-mesh): 2.4 min on 16 vCPUs (AMD EPYC).", "Our DFT code, DD-RSH-CAM's screened stand-in single point with band energies (16 atoms, 3×3×3 k-mesh, bands at 3 k-points): 4.2 min on 16 vCPUs (AMD EPYC).", "Our DFT code, r²SCAN single point, 2 runs (16 atoms): 15 s (24 k-points) and 38 s (96 k-points) on 4 vCPUs (AMD EPYC).", "Our DFT code, r²SCAN single point with band energies (16 atoms, 24 k-points, bands at 57 k-points): 16 s on 16 vCPUs (AMD EPYC).", "Our DFT code, r²SCAN single point with band energies, 2 runs (16 atoms): 25 s (24 k-points, bands at 11 k-points) and 28 s (54 k-points, bands at 4 k-points) on 4 vCPUs (AMD EPYC).", "Our DFT code, HSE06 single point with band energies (16 atoms, 3×3×3 k-mesh, bands at 3 k-points): 2.4 min on 16 vCPUs (AMD EPYC).", "Our DFT code, r²SCAN DFPT Γ-point phonons, permittivity and Born charges with their ground state (16 atoms, 24 k-points, further k-points of its own for the field's response): 1.7 min on 16 vCPUs (AMD EPYC).", "pydefect, finite-size charge corrections, 12 runs: 2 to 3 s each on 4 vCPUs (AMD EPYC), summing to 28 s.", "Its runs, timed or not, include those on the perfect crystal, and the semilocal search for the defect's structures."]}}